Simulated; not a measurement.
{"formula": "La2SiTe", "space_group": "R-3m", "property": "orbital make-up of the electronic states", "method": {"name": "r²SCAN+rVV10, with Löwdin's projections of the states", "program": "our DFT code", "known_error": "In our tests on 61 crystals, our DFT code and VASP agreed within 0.05 eV on a centre and 1 point on a share nine times in ten, but another choice of orbitals often changes a share by 10 to 60% of itself, and typically moves a centre by 0.1 eV, or by 0.3 for an early metal's d and 0.7 for a metal's p."}, "notes": ["Our DFT code projects the states on free atoms' orbitals, made orthogonal by Löwdin's method, and our own script averages over energy, so counts and shares are approximate.", "A shell's centre is the mean energy of the middle 80% of its filled states, over all its element's atoms, and its marks are the means around their 10% and 90% points. Its count includes its share of the bonds, so a formally empty shell has one too.", "Energies are from the Fermi level, and states are counted down to −12 eV, or −17 for La 5d, Si 3p, Te 5s and Te 5p. A shell may have gaps between its marks, so its centre is a mean and needn't be a level. Weight in a distant band can pull a mark far out, and the centre too.", "Densities of states are of both spins, and are converged to about 5%, except beside narrow peaks and in dips. Those at the Fermi level are averaged over about 0.1 eV, so beside a steep edge they take in its tail.", "The rest of the states lies in shells that aren't named, such as most elements' outer s, or in no orbital, as between the atoms. Most metals' empty p shells aren't projected on, so their neighbours' counts and shares take in part of that weight.", "The d shell of La is wide enough to take in part of the neighbours' states, so its weight in the filled states and at the Fermi level can be too high.", "The f shell of La is empty in the free atom, so its count is mixed in from other states, and its weight in the filled states and at the Fermi level depends much on the projection.", "These states are calculated without spin–orbit coupling, which would split Te 5p."], "caution": "The crystal's structure or ground state is in some doubt; see the notes after the results.", "structure": {"cell": {"a": 4.473, "c": 22.455}, "sites": [["La", "6c", 0, 0, 0.2587], ["Si", "3a", 0, 0, 0], ["Te", "3b", 0, 0, 0.5]], "relaxed_in": "r²SCAN+rVV10", "starting_structure": "a calculated one from the Alexandria database"}, "values": {"filled_shells": {"La 5d": {"electrons_per_atom": 2.0, "centre_eV": null, "lower_mark_eV": null, "upper_mark_eV": -0.4}, "La 4f": {"electrons_per_atom": 0.1, "centre_eV": -1.17, "lower_mark_eV": -4.0, "upper_mark_eV": -0.3}, "Si 3p": {"electrons_per_atom": 3.2, "centre_eV": -0.74, "lower_mark_eV": -2.9, "upper_mark_eV": -0.4}, "Te 5s": {"electrons_per_atom": 1.6, "centre_eV": -11.14, "lower_mark_eV": -11.3, "upper_mark_eV": -11.0}, "Te 5p": {"electrons_per_atom": 4.5, "centre_eV": -2.88, "lower_mark_eV": -3.6, "upper_mark_eV": -1.9}}, "states_at_the_fermi_level_per_eV_per_atom": 0.1, "mean_states_per_eV_per_atom_in_ranges_from_the_fermi_level": {"−1.5 to 0 eV": 1.0, "−0.3 to 0 eV": 0.34, "0 to 0.3 eV": 0.091, "0 to 1.5 eV": 0.33}, "shares_at_the_fermi_level_percent": {"La 5d": 38, "Si 3p": 38, "Te 5p": 11, "La 4f": 10, "the rest": 2}, "states_at_the_fermi_level_per_eV_per_atom_of_its_element": {"La 5d": 0.079, "La 4f": 0.021, "Si 3p": 0.16, "Te 5s": 0.0, "Te 5p": 0.046}}, "ground_state": {"method": "r²SCAN+rVV10", "program": "our DFT code", "energy_above_hull_meV_per_atom": 28, "magnetic_order": "none"}, "notes_on_the_results": {"notes": ["Part of La 5d lies far down, among the s bands, which pull its lower mark down to −6.8 eV, and can pull its centre too, which comes out at −1.90 eV, so neither is given as a value.", "Within 1.5 eV of the Fermi level the density of states, per eV and atom and averaged over about 0.1 eV, is highest (2.23) at −0.50 eV. It stays above half of that from −1.08 to −0.33 eV. Within 1.5 eV of the Fermi level it is lowest (0.077) at +0.05 eV.", "The remaining notes are on the crystal's structure and ground state.", "The ground state's bands, in r²SCAN+rVV10, touch or overlap only slightly, and that functional can close a real gap."]}, "run_times": {"this_property": ["Our DFT code, r²SCAN+rVV10 single point with density of states (4 atoms, 9×9×9 k-mesh, 17×17×17 k-mesh for the density of states): 18 s on 16 vCPUs (AMD EPYC)."]}}